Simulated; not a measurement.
{"formula": "RbKSnSe3", "space_group": "P-1", "property": "Bader charges", "method": {"name": "r²SCAN+rVV10, with Bader's analysis of the density", "program": "our DFT code", "known_error": "In our tests on over 100 crystals, our DFT code's and VASP's mean charges of an element differed by 0.01 e in the median, and by about 0.3 e at most, in perchlorates, where our DFT code's match a calculation with all the electrons."}, "notes": ["Sites are numbered by element in the order of the structure's list, and are given only where an element's atoms differ by 0.05 e or more.", "A Bader charge is not an oxidation state: in a salt it's usually smaller, and in an alloy it also counts how the atoms share the space.", "Our own script averages the atoms' charges, and gives any maximum of the density on a bond between two like atoms of a non-metal or metalloid to those atoms.", "The values leave out spin–orbit coupling.", "The remaining notes are on the crystal's structure and ground state.", "The gap in r²SCAN+rVV10 is typically 20 to 30% too narrow, by our tests."], "values": {"mean_charges_e": {"Rb": 0.82, "K": 0.82, "Sn": 1.25, "Se": -0.96}, "charges_of_unlike_sites_e": {"Se1": -1.01, "Se2": -0.87, "Se3": -1.01}, "mean_basin_volumes_Å3": {"Rb": 29.4, "K": 22.7, "Sn": 21.5, "Se": 43.6}}, "structure": {"cell": {"a": 6.997, "b": 7.727, "c": 8.654, "alpha": 75.77, "beta": 74.21, "gamma": 66.92}, "sites": [["Rb", "2i", 0.1409, 0.4703, 0.1874], ["K", "2i", 0.3999, 0.7939, 0.3864], ["Sn", "2i", 0.1487, 0.9339, 0.8072], ["Se", "2i", 0.1404, 0.1828, 0.5641], ["Se", "2i", 0.2324, 0.0429, 0.0378], ["Se", "2i", 0.3504, 0.5965, 0.7767]], "relaxed_in": "r²SCAN+rVV10", "starting_structure": "a calculated one from the Open Quantum Materials Database"}, "ground_state": {"method": "r²SCAN+rVV10", "program": "our DFT code", "energy_above_hull_meV_per_atom": 2, "magnetic_order": "none"}, "run_times": {"this_property": ["Our DFT code, r²SCAN+rVV10 single point with Bader charges (12 atoms, 120 k-points): 22 s on 16 vCPUs (Intel Xeon)."]}}